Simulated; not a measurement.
{"formula": "BiCuSCl2", "space_group": "Cmcm", "property": "electronic permittivity and Born charges", "method": {"name": "HSE06 perturbation theory, with the ions held, on the structure from r²SCAN", "program": "dft", "known_error": "In our tests of HSE06 on 19 crystals without moments, the electronic permittivity was typically 2% from the measured one, and at worst 35% too low."}, "notes": ["The indices and the reflectance, at normal incidence, hold well below the gap and above the vibrations, and the polarisability is by Clausius and Mossotti's relation. A single permittivity is a mean over directions, and the single index and the reflectance follow from the mean electronic permittivity. The principal indices are listed lowest first, and the birefringence is their spread.", "Tensors have x along a and y in the plane of a and b, and a Born tensor is that of the atom at its site's listed position, with a row for each direction of the field.", "The remaining notes are on the crystal's structure and ground state.", "r²SCAN binds monovalent Cu in halides too weakly against divalent Cu and the metal, by 0.3 to 0.5 eV for each Cu atom in our tests against measurement. So it makes the real CuCl, CuBr and CuI unstable, and halides with less Cu too stable.", "The ground state's two gaps alone don't show whether spin–orbit coupling has inverted the bands.", "r²SCAN puts Cu's and Ag's filled d levels too high, so such a compound's gap is typically 1 to 2 eV too narrow, and can close.", "With spin–orbit coupling a gap in r²SCAN is usually too narrow, unless the bands are inverted, so it needn't be nearer the real one than the gap without."], "caution": "Some of these results are doubtful; see the notes after them.", "values": {"electronic_permittivity": 6.58, "refractive_index": 2.56, "principal_refractive_indices": [2.427, 2.534, 2.724], "birefringence": 0.297, "reflectance_below_the_gap": 0.193, "electronic_polarisability_Å3_per_formula_unit": 17.0, "electronic_permittivity_tensor": [[7.42, 0, 0], [0, 5.89, 0], [0, 0, 6.42]], "born_charges_e": [{"site": "Bi", "mean": 4.56, "tensor": [[5.39, 0, 0], [0, 2.96, 0], [0, 0, 5.33]]}, {"site": "Cu", "mean": 1.07, "tensor": [[1.27, 0, 0], [0, 1.35, 0.2], [0, -0.17, 0.59]]}, {"site": "S", "mean": -1.59, "tensor": [[-3.11, 0, 0], [0, -1.24, 0], [0, 0, -0.42]]}, {"site": "Cl", "mean": -2.02, "tensor": [[-1.77, 0, 0], [0, -1.53, 0.36], [0, 0.12, -2.75]]}]}, "structure": {"cell": {"a": 4.04, "b": 12.805, "c": 8.482}, "sites": [["Bi", "4c", 0, 0.2971, 0.25], ["Cu", "4a", 0, 0, 0], ["S", "4c", 0, 0.9365, 0.25], ["Cl", "8f", 0, 0.3527, 0.5623]], "relaxed_in": "r²SCAN", "starting_structure": "a measured one from the Crystallography Open Database"}, "ground_state": {"method": "r²SCAN", "program": "dft", "energy_above_hull_meV_per_atom": 31, "magnetic_order": "none"}, "notes_on_the_results": {"notes": ["Where the gap without exact exchange is narrow or closed, as it is here, HSE06's electronic permittivity can be far off. In our test on PbS, as HSE06 relaxed it, it was 24% too low.", "Spin–orbit coupling may invert the bands, and these values, which leave it out, could then be far off.", "The structure's stability wasn't tested in HSE06. In r²SCAN a vibration at Γ is imaginary, at 44i cm⁻¹."]}, "run_times": {"this_property": ["HSE06 single point (10 atoms, 40 k-points): 18 s on 16 vCPUs (Intel Xeon).", "HSE06 DFPT permittivity and Born charges with their ground state (10 atoms, 40 k-points, further k-points of its own for the field's response): 87 s on 16 vCPUs (AMD EPYC).", "Together these used 28 vCPU-minutes."]}}